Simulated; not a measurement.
{"formula": "FePt", "space_group": "P4/mmm", "property": "surface energy and work function", "of": {"face": "(1 0 1)", "termination": "FePt, with FePt at 2.20 Å beneath it as cut"}, "method": {"name": "r²SCAN on a slab", "program": "dft", "known_error": "In our r²SCAN tests on four faces of Fe and Ni, work functions were 0.25 to 1.0 eV too low, and Fe's mean surface energy matched measurement; other magnets' are untested."}, "notes": ["The slab was started in the crystal's magnetic order, and no other was tried at the face.", "The surface stress is rough: in our test on one face of a metal, it went from 0.8 to 1.9 N/m with the mesh and the thickness.", "The moments are sizes, for each element's outermost atoms, however deep those lie. Each is within a sphere whose radius is about 0.4 of its atom's shortest bond, so a change in that bond at the face changes the value by that alone.", "The cut breaks 31.7 Fe–Pt (2.68 Å), 7.9 Fe–Fe (2.73 Å) and 7.9 Pt–Pt (2.73 Å) bonds per nm², for the two new faces together.", "The slab is bare and stoichiometric. A learned potential (PET-OMat) chose its cut and starting positions, from which r²SCAN relaxed it. A reconstruction may have been missed, and no other thickness was tried.", "The values leave out spin–orbit coupling.", "The remaining notes are on the crystal's structure and ground state.", "r²SCAN can give a metal moments that are too large, or that the real one lacks, and can choose the wrong order."], "values": {"surface_energy_J_per_m2": 1.85, "work_function_eV": 4.74, "tensile_surface_stress_averaged_over_directions_N_per_m": 3.2, "outer_atoms_move_out_from_slab_middle_A": {"Pt": -0.14, "Fe": 0.12}, "moment_within_spheres_of_topmost_atoms_μB": {"Pt": 0.42, "Fe": 3.44}, "their_moment_within_spheres_in_the_crystal_μB": {"Pt": 0.4, "Fe": 3.29}}, "structure": {"cell": {"a": 2.732, "c": 3.726}, "sites": [["Fe", "1a", 0, 0, 0], ["Pt", "1d", 0.5, 0.5, 0.5]], "relaxed_in": "r²SCAN", "starting_structure": "a measured one from the Crystallography Open Database", "slab": {"atoms": 14, "thickness_A": 15.4, "surface_cell": {"a": 2.73, "b": 4.62, "gamma": 90.0}}}, "ground_state": {"method": "r²SCAN", "program": "dft", "energy_above_hull_meV_per_atom": 0, "magnetic_order": "ferromagnetic"}, "run_times": {"this_property": ["The learned potential PET-OMat, screening and relaxations of candidate slabs, 3 runs (at most 96 atoms): from 19 s (1 face) to 1.8 min (12 faces) on 16 vCPUs (AMD EPYC), summing to 2.6 min.", "r²SCAN relaxation in a fixed cell, 4 runs (spin-polarised, cell with vacuum): from 49 s (8 atoms, 196 k-points, 4 steps) to 5.8 min (24 atoms, 70 k-points, 5 steps) on 16 vCPUs (AMD EPYC), summing to 13 min.", "r²SCAN single point, 3 runs (spin-polarised, cell with vacuum): from 50 s (14 atoms, 240 k-points) to 3.2 min (24 atoms, 160 k-points) on 16 vCPUs (AMD EPYC), summing to 6.5 min.", "r²SCAN single point, 5 runs (spin-polarised): from 69 s (2 atoms, 7,200 k-points) to 3.8 min (8 atoms, 400 k-points, cell with vacuum) on 4 vCPUs (Intel Xeon), summing to 14 min.", "Together these used 6.9 vCPU-hours.", "These runs were for 4 cuts of its faces together."]}}